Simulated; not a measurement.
{"formula": "ScZrTiIn", "space_group": "P4/nmm", "property": "magnetic ground state among collinear orders", "method": {"name": "r²SCAN", "program": "dft", "known_error": "On metals with no moment on V to Ni or in an f shell in our tests, it told rightly whether a magnet has a net moment or is an antiferromagnet in 4 of 7, gave moments to 7 of 18 that have no magnetic order, and made weak magnets' moments several times too large. Its competing phases and elements may have used any of our builds. Put on one zero, their energies agreed within 0.13 meV per atom in nine of ten, but about one magnetic run in fifty ended in another state."}, "notes": ["The moments are spins alone, and a site's is that within a sphere whose radius is about 0.4 of its atom's shortest bond.", "r²SCAN can give a metal moments that are too large, or that the real one lacks, and can choose the wrong order."], "caution": "Some of these results are doubtful; see the notes after them.", "structure": {"origin_choice": 2, "cell": {"a": 4.313, "c": 9.139}, "sites": [["Sc", "2a", 0.75, 0.25, 0], ["Zr", "2c", 0.25, 0.25, 0.2654], ["Ti", "2b", 0.75, 0.25, 0.5], ["In", "2c", 0.25, 0.25, 0.7371]], "relaxed_in": "r²SCAN", "starting_structure": "a calculated one from the Alexandria database"}, "values": {"magnetic_order": "antiferromagnetic", "kind_of_order_is_decided_in_this_method": true, "net_moment_μB_per_formula_unit": 0.0, "site_moments_μB": {"Sc": [0.21, -0.21], "Zr": [0.05, -0.05], "Ti": [0.78, -0.78]}, "list_of_orders": [{"order": "the ground state's order (spins opposed in half of the Ti–Ti pairs at 3.04 Å and half at 4.30 Å)", "energy_meV_per_magnetic_atom": -16.8}, {"order": "spins opposed in all of the Ti–Ti pairs at 3.04 Å and none at 4.30 Å", "energy_meV_per_magnetic_atom": -8.1}, {"order": "spins opposed in half of the Ti–Ti pairs at 3.04 Å and all at 4.30 Å", "energy_meV_per_magnetic_atom": -7.6}, {"order": "spins opposed in all of the Ti–Zr pairs at 3.03 Å, none of the Ti–Ti pairs at 3.04 Å and none at 4.30 Å (0.2 μB on Zr and 0.2 μB on Ti)", "energy_meV_per_magnetic_atom": -1.0}, {"order": "no moments", "energy_meV_per_magnetic_atom": 0}]}, "ground_state": {"method": "r²SCAN", "program": "dft", "energy_above_hull_meV_per_atom": 97}, "notes_on_the_results": {"notes": ["By their coarse meshes of k-points, the list's energies can be several meV off.", "Spins are opposed in half of the Ti–Ti pairs at 3.05 Å and in half at 4.31 Å. The spins form (100) layers 2.2 Å apart, two up and two down.", "This is the lowest state found from 11 collinear starts. The list's distances and energies, per Ti, are from rougher runs with fewer k-points, on the structure relaxed from parallel spins. With the two compared states relaxed and with the full k-points, this state lies 21 meV per Ti below the state without moments.", "In its magnetic order, a distortion strains the crystal by up to 0.7% and shifts atoms by up to 0.03 Å, which is averaged out in the structure that is given."]}}